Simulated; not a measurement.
{"formula": "LaRhO3", "space_group": "Pnma", "property": "effective masses", "method": {"name": "r²SCAN without spin–orbit coupling or phonons, as the bare bands' conductivity masses, averaged over each edge's carriers at 300 K", "program": "The DFT code and BoltzTraP2 26.3.1", "known_error": "We have no test on the edges of a gap that may lie between d levels, whose masses depend strongly on the functional."}, "notes": ["A carrier's mass is the harmonic mean over directions.", "The distance to the next band is the least at one k-point, among the states within 0.1 eV of the edge."], "caution": "Some of these results are doubtful; see the notes after them.", "structure": {"cell": {"a": 5.75, "b": 7.904, "c": 5.517}, "sites": [["La", "4c", 0.0616, 0.25, 0.4843], ["Rh", "4a", 0, 0, 0], ["O", "4c", 0.476, 0.25, 0.5967], ["O", "8d", 0.2005, 0.5494, 0.6953]], "relaxed_in": "r²SCAN", "starting_structure": "a measured one from the Crystallography Open Database"}, "values": {"electron_mass_mₑ": 2.2, "electron_masses_by_direction_mₑ": {"along c": 1.5, "along a": 1.6, "along b": 9.3}, "electron_density_of_states_mass_mₑ": 5.0, "effective_density_of_conduction_states_at_300_K_per_cm3": 2.8e+20, "conduction_bottom_at": "Γ", "distance_to_the_next_conduction_band_eV": 0.0, "hole_mass_mₑ": 2.2, "hole_masses_by_direction_mₑ": {"along b": 1.4, "along c": 2.6, "along a": 3.7}, "hole_density_of_states_mass_mₑ": 2.2, "effective_density_of_valence_states_at_300_K_per_cm3": 7.9e+19, "valence_top_at": "Γ", "distance_to_the_next_valence_band_eV": 0.13}, "ground_state": {"method": "r²SCAN", "program": "dft", "energy_above_hull_meV_per_atom": 0, "magnetic_order": "none"}, "notes_on_the_results": {"notes": ["The gap of these bands, 0.84 eV, is well under HSE06's with spin–orbit coupling, 2.12, but HSE06 can overstate the gaps of such compounds, so either may be the nearer.", "The remaining notes are on the crystal's structure and ground state.", "Learned potentials relaxed some other structures of this formula and put them higher, and DFT didn't calculate them, so one may still be lower.", "In our tests on compounds of Rh, Ir, Pd, Pt or Au with oxygen or a halogen, so narrow a gap in r²SCAN was typically 45 to 65% narrower than HSE06's, which may itself be too wide."]}, "run_times": {"this_property": ["r²SCAN single point with band energies, 6 runs (20 atoms, 96 k-points): from 9 s (bands at 50 k-points) to 30 s (bands at 320 k-points) on 16 vCPUs (AMD EPYC), summing to 2.0 min.", "r²SCAN single point with band energies (20 atoms, 96 k-points, bands at 1 k-point): 11 s on 4 vCPUs (AMD EPYC).", "BoltzTraP2, band interpolation and Boltzmann transport (20 atoms, 8 bands, 629 irreducible k-points): 13 s on 4 vCPUs (AMD EPYC).", "Together these used 34 vCPU-minutes."]}}